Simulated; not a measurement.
{"material": "amorphous Zr₅₀N₃₁Al₁₉", "nominal_atomic_percent": {"Al": 19.0, "N": 31.0, "Zr": 50.0}, "how_its_cells_were_made": "The learned potential PET-MAD-S 1.6 cooled 6 melts of about 100 atoms (starting temperature 3400 to 3700 K) at 75 to 82 K/ps, with its pressure corrected to DFT's, to 45% of their starting temperature, and then to 300 K in a few ps. VASP, in r²SCAN at one k-point, without spin, then relaxed each glass's atoms and volume at 0 K. Springs keep nitrogen atoms from pairing while a cell is hot, so a real melt might lose that nitrogen as gas. So fast a quench leaves more disorder than a real glass has, and the composition may really crystallise or unmix.", "cells": 6, "density": {"method": "The volume that VASP's r²SCAN gave after the learned potential's quench.", "known_error": "Against 31 measured amorphous metals it was 3% high on average, and its root-mean-square error in a change was 9%.", "g_per_cm3": 5.68}, "resistivity": {"method": "Calculated by the Kubo–Greenwood formula, in r²SCAN without spin, by our plane-wave PAW DFT code, at 500 eV on a shifted 3×3×3 mesh. The formula's delta function is broadened to a half-width of 0.1 eV at 1/e of its height. The cells' conductivities are averaged over the axes and then over the cells. The structure is VASP's relaxed one, with no thermal motion, so the temperature enters only by the Fermi function. Spin–orbit coupling, localisation beyond the cell, and a real sample's impurities, voids and surfaces are left out.", "known_error": "It narrowly missed our bar on 93 measured amorphous metals with under 40% of Mn, Fe and Co. It was about 10% low on average, and the root-mean-square error of the logarithm was 26% (32% among films), against 53% for one constant. By a split made afterwards, the 71 that are based on transition metals give 21% against 28%, with 83% of clearly different pairs in the right order, where our bar is 85%. All ten that measure over 300 µΩ cm came out at 0.4 to 0.7 of that. Only one of the 93 held nitrogen, and none was a boride or phosphide of an early transition metal.", "numerical_tests": "In tests on other cells, a 4×4×4 mesh moved seven resistivities by −2 to +7%. In PBEsol, 200 atoms moved three glasses' by about 1%, and raised a better conductor's by 19%. Our own sum on VASP's matrix elements agreed within 3% in three cells, in r²SCAN and PBEsol.", "cautions": ["Some of these results are doubtful; see the notes after them."], "at_300_k_microohm_cm": 287.0, "its_standard_error_over_the_cells": 8.0, "by_cell_microohm_cm": {"1": 297.0, "2": 304.0, "3": 296.0, "4": 304.0, "5": 271.0, "6": 258.0}, "at_other_broadenings_microohm_cm": {"0.05 eV": 319.0, "0.2 eV": 271.0, "0.4 eV": 253.0}, "notes_on_the_results": {"cautions": ["In cells 1, 2 and 3, the program found no broadening at which the conductivity is level at 300 K.", "The ten checked alloys that were calculated at over 200 µΩ cm came out at 0.5 to 1.4 of their measured values, and mostly too low."]}}, "thermal_conductivity": {"method": "The electrons' part is from the same Kubo–Greenwood sums, in r²SCAN without spin, by our plane-wave PAW DFT code. The vibrations' part is by the harmonic theory of Allen and Feldman, in r²SCAN without spin, by our plane-wave PAW DFT code. That relaxed the atoms of cells 1 and 2 again, and found the force constants by perturbation theory, at 500 eV and Γ with the levels smeared by 0.2 eV. They were interpolated to 4×4×4 wavevectors, and the theory's delta function was given a standard deviation of 0.77 meV. The structure is frozen at every temperature. Anharmonicity and the long free paths of sound waves are left out.", "known_error": "It failed our check on 17 totals from laboratories, with a root-mean-square error of the logarithm of 44%, against 42% for a guess from one resistivity for all. Without one paper's three Fe–Sn films, whose values are indirect, those are 27 and 39%. By a split made afterwards, the seven non-magnetic ones, all bulk glasses of Zr or Pd, give 9 and 15%, but are too few to judge by. The electrons' part has the resistivity's error. In five non-magnetic glasses the vibrations' part was 0.4 to 0.8 of what the measured total leaves after the Wiedemann–Franz law. Only room temperature was compared.", "total_at_300_k_w_per_m_k": 3.08, "electrons_part_at_300_k_w_per_m_k": 2.52, "their_lorenz_number_v2_per_k2": 2.42e-08, "vibrations_part_at_300_k_w_per_m_k": 0.56, "total_by_temperature_w_per_m_k": {"100 K": 1.25, "150 K": 1.75, "200 K": 2.21, "250 K": 2.65, "300 K": 3.08, "400 K": 3.97, "500 K": 4.89, "600 K": 5.84}}, "thermopower": {"method": "The same Kubo–Greenwood sums, in r²SCAN without spin, by our plane-wave PAW DFT code.", "known_error": "It isn't converged in the mesh or the broadening, and halving or doubling that flipped its sign in about a third of 270 alloys. In three papers' nine glasses, eight of them based on Ca or Ga, its sign was right, and its root-mean-square error was 4 µV/K, against 6 for guessing zero. It didn't follow their changes with composition.", "at_300_k_microvolt_per_k": 0.7, "its_standard_error_over_the_cells": 2.0, "at_other_broadenings_microvolt_per_k": {"0.05 eV": 1.5, "0.2 eV": -0.9}}, "density_of_states": {"method": "Our sums over the same levels, in r²SCAN without spin, by our plane-wave PAW DFT code, each broadened by exp(−x²/s²) with s = 0.15 eV, and counting both spins.", "known_error": "It wasn't checked against measurements. A measured Sommerfeld coefficient is larger than the bare one, by the electrons' coupling to vibrations and spins.", "at_the_fermi_level_per_ev_and_atom": 0.42, "bare_sommerfeld_coefficient_mj_per_k2_and_mole_of_atoms": 0.99, "by_depth_below_the_fermi_level_per_ev_and_atom": {"0.5 eV": 0.53, "1 eV": 0.56, "1.5 eV": 0.51, "2 eV": 0.39, "2.5 eV": 0.29, "3 eV": 0.24, "3.5 eV": 0.42, "4 eV": 0.61, "4.5 eV": 0.78, "5 eV": 0.77, "5.5 eV": 0.64, "6 eV": 0.47, "6.5 eV": 0.26, "7 eV": 0.14, "7.5 eV": 0.09, "8 eV": 0.06}}, "thermodynamics": {"method": "Our harmonic sums over the modes of cells 1 and 2, in r²SCAN without spin, by our plane-wave PAW DFT code, at constant volume and with no part for electrons or spins.", "known_error": "They weren't checked against measurements. They leave out anharmonicity, expansion, the glass transition and the configurational entropy.", "heat_capacity_j_per_g_k": {"100 K": 0.19, "150 K": 0.272, "200 K": 0.325, "250 K": 0.36, "300 K": 0.383, "400 K": 0.41, "500 K": 0.424, "600 K": 0.433}, "vibrational_entropy_at_300_k_j_per_k_and_mole_of_atoms": 24.4, "zero_point_energy_mev_per_atom": 51.2}, "run_times": ["r²SCAN ground state and Kubo–Greenwood sums in our DFT code, 6 runs (100 atoms): 146 to 189 s each on 16 vCPUs (AMD EPYC).", "r²SCAN relaxation, perturbation theory and Allen–Feldman sums in our DFT code, 2 runs (100 atoms): 500 to 508 s each on 16 vCPUs (AMD EPYC)."]}